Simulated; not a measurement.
{"formula": "CuInTe2", "space_group": "I-42d", "property": "point defect", "of": {"defect": "interstitial In"}, "method": {"name": "HSE06 supercell at one k-point, with the atoms held where r²SCAN+rVV10 left them after a search in PBEsol, and corrected for its size", "program": "VASP 6.6.1, with our DFT code for the band gap and the permittivities, our DFT code for the step to the valence-band top, and pydefect 0.10.1 for the correction", "known_error": "This sort of defect wasn't checked systematically, but donors' levels deeper than 0.1 eV were 0.3 eV from measured ones on average, and anion vacancies' 0.5 eV. Any check of this hybrid's levels against measurement, here or in the notes, used r²SCAN's step from the supercell's highest filled level to the valence-band top. None was repeated with the hybrid's own step, which is used here. That step is calculated in our DFT code, and is taken to be the same in VASP."}, "notes": ["Only its likeliest places were calculated, so a lower one may have been missed. Only the nearest neighbours are listed, so longer bonds may be left out.", "A shallow level's depth isn't the hybrid's own, since the model takes its mass and permittivity from the study in r²SCAN.", "Each charge's spin was chosen in PBEsol, at a k-point that splits degenerate levels, so a higher one may be the true one.", "The remaining notes are on the crystal's structure and ground state.", "The ground state's two gaps alone don't show whether spin–orbit coupling has inverted the bands.", "r²SCAN+rVV10 puts Cu's and Ag's filled d levels too high, so such a compound's gap is typically 0.6 to 1.1 eV too narrow, and can close.", "With spin–orbit coupling a gap in r²SCAN+rVV10 is usually too narrow, unless the bands are inverted, so it needn't be nearer the real one than the gap without."], "caution": "Some of these results are doubtful; see the notes after them.", "structure": {"cell": {"a": 6.197, "c": 12.416}, "sites": [["Cu", "4a", 0, 0, 0], ["In", "4b", 0, 0, 0.5], ["Te", "8d", 0.2157, 0.25, 0.125]], "relaxed_in": "r²SCAN+rVV10", "starting_structure": "a measured one from the Crystallography Open Database"}, "values": {"host_band_gap_eV": 1.02, "stable_charges": [3, 1, 0], "transition_levels": [{"charges": "+3/+1", "above_valence_band_eV": 0.22, "below_conduction_band_eV": 0.81}, {"charges": "+1/0", "above_valence_band_eV": 1.02, "below_conduction_band_eV": 0.0, "kind": "shallow donor"}]}, "ground_state": {"method": "r²SCAN+rVV10", "program": "our DFT code", "energy_above_hull_meV_per_atom": 0, "magnetic_order": "none"}, "notes_on_the_results": {"notes": ["Charges from +3 to −1 were calculated, in a supercell of 48 atoms whose images lie 11.6 Å apart. There, at one mean-value k-point, away from Γ, VASP relaxed 29 defect structures with PBEsol, and then, with r²SCAN+rVV10, the best at each charge that the defect held. A relaxation stops, often at its first step in the second functional, once it is predicted to gain under 4 meV more in the first or 8 meV in the second, and that gain is counted. One that runs out of steps may have up to 50 meV left. The size correction (after Kumagai and Oba) uses a static permittivity of 12.0 to 12.4 by axis, from our DFT code's perturbation theory with r²SCAN. That functional gives this crystal a direct gap of only 0.48 eV, so the permittivity is a rough one, from a coarse k-mesh that avoids the points of high symmetry.", "VASP then ran HSE06 on nine of the defect's structures and on the perfect cell, with the atoms held. Those are the states that were stable in r²SCAN or might become so, and the hybrid hasn't tested any other charge. The valence-band top is the perfect cell's highest level, moved by HSE06's own step from its k-point to the true top, and the gap of 1.0 eV is HSE06's by our DFT code. These values leave out spin–orbit coupling, which narrows the ground state's gap by 0.18 eV. The step from the perfect cell's highest filled level to the valence-band top is 0.42 eV, by two HSE06 runs in our DFT code on r²SCAN+rVV10's structures: the perfect supercell at its one k-point, and the crystal's own cell on a k-mesh. Having only one k-point shifts that level, usually downwards through the exact exchange, and counting the step from it cancels that error.", "As the Fermi level rises through the gap, the defect's charge goes from +3 to +1, then 0. (+3/+1) lies 0.22 eV above the valence-band top and 0.81 eV below the conduction-band bottom. It takes more than one electron at once (negative U), and there the charge +2 lies 0.31 eV higher. (+1/0) is shallow: no deeper state of its electron was found, and a hydrogen-like model with a calculated band mass of 0.085 free-electron masses binds it by under 0.01 eV. No negative state was found to be stable in the gap (though the crossing (+1/−1) lies only 0.14 eV inside the conduction band).", "At a charge of +3, it has 4 Te at 2.78 Å, and one Cu atom has moved 4.3 Å away from it. At a charge of +1, it has 2 Cu at 2.67 Å, 2 In at 2.94 Å and 4 Te at 2.97 to 3.22 Å.", "Where this defect's charge is +3, an atom has left its site, or a carrier lies some way off, so the defect has no clear centre. The size correction's point charge is then put at whichever of several places, among the defect's parts, makes the correction largest. One point charge describes so extended a defect only roughly, so that energy and its levels are less sure.", "That near the valence-band top, and at so high a charge, (+3/+1) may not lie in the gap at all, given the error of the correction for the cell's size. At charges of +3, +1 and −1, eleven of the structures began with this In exchanged with a nearby Cu, or in a further void, between cations. Low-lying results were relaxed at neighbouring charges too. At least one of those runs didn't settle, or rearranged the whole cell, and is left out. The promising ones were relaxed with r²SCAN+rVV10 too, and were to count only where they lay over 0.05 eV below the best other structure. In VASP's runs with r²SCAN+rVV10, those led to a lower structure than the rest of the search did, by 0.65 eV at +3 and 0.50 eV at +1. At +1 and −1 the hybrid was run both on the best of those structures and on the best other one, and took the lower by its own energies. At +3 this In has taken the place of one Cu, and lies 0.04 Å from that site. So the defect is there really In on Cu's site, with an interstitial Cu 4.28 Å away. At +3 that Cu has 1 Cu at 2.50 Å, 3 Te at 2.63 to 2.68 Å and 2 In at 2.71 to 2.82 Å. At +1 this In still lies between the sites, and has taken no other element's. No barrier between the forms was calculated, so a higher one may persist, with other levels. With a shallow or a trapped carrier, the defect keeps the form that it has at the charge which binds that carrier. Not every stable charge has that form, and a level between two forms holds only in equilibrium, since the atoms have to change places. At −1 a structure with this In as an ordinary interstitial and one with it sharing Te's site are about equally low, so which of them the defect takes is uncertain. The distortions that might trap a carrier at +3 were sought only on the In and the atoms nearest it, which needn't include the displaced Cu. Once this In has the site of one Cu, and that atom lies about 4.8 Å away or more, the two are taken as separate defects, and aren't counted here. Those may together cost less."]}, "run_times": {"this_property": ["Our DFT code, r²SCAN single point, 2 runs (8 atoms): 7 s (36 k-points) and 10 s (144 k-points) on 4 vCPUs (AMD EPYC).", "Our DFT code, r²SCAN single point with band energies, 3 runs (8 atoms): from 9 s (75 k-points, bands at 4 k-points) to 18 s (5×5×5 k-mesh, bands at 61 k-points) on 4 vCPUs (AMD EPYC), summing to 38 s.", "Our DFT code, HSE06 single point with band energies (8 atoms, 75 k-points, bands at 1 k-point): 62 s on 16 vCPUs (AMD EPYC).", "Our DFT code, r²SCAN DFPT permittivity and Born charges with their ground state (8 atoms, 32 k-points): 6.4 min on 4 vCPUs (AMD EPYC).", "Our DFT code, r²SCAN DFPT Γ-point phonons with their ground state (8 atoms, 32 k-points): 18 min on 4 vCPUs (AMD EPYC).", "pydefect, finite-size charge corrections, 41 runs: 2 to 4 s each on 4 vCPUs, summing to 1.9 min.", "Our DFT code, HSE06 single point of the perfect supercell for the step to the valence-band top (48 atoms, 1 k-point): 17 s on 16 vCPUs (Intel Xeon).", "Our DFT code, HSE06 single point with band edges for the step to the valence-band top (8 atoms, 100 k-points): 18 s on 16 vCPUs (Intel Xeon).", "Its runs, timed or not, include those on the perfect crystal, and the semilocal search for the defect's structures."]}}